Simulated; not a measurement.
{"formula": "Pd3In7", "space_group": "Im-3m", "property": "vacancy", "of": {"defect": "In vacancy", "site": ["In", "12d", 0.25, 0, 0.5], "charge": 0}, "method": {"name": "r²SCAN supercell, relaxed in a fixed cell", "program": "dft", "known_error": "In 25 pure metals the vacancy's energy was 0.3 eV from the measured one on average and up to 1.1 eV off; no alloy or metallic compound was checked, and of magnetic compounds only two oxides, whose O vacancies were 0.3 and 0.9 eV too high."}, "notes": ["It is in a supercell of 60 atoms that repeats every 9.5 Å.", "In the compound the chemical potential of In is at most its element's, and wherever it is lower, the vacancy costs less by as much.", "An element's sites are numbered in the order in which the structure lists them."], "values": {"formation_energy_with_its_atom_put_in_its_element_eV": 1.62, "the_same_with_no_atom_moved_eV": 1.83, "element_as": "tetragonal In (space group I4/mmm)", "change_of_net_moment_muB": 0.0}, "structure": {"cell": {"a": 9.503}, "sites": [["Pd", "12e", 0.3483, 0, 0], ["In", "12d", 0.25, 0, 0.5], ["In", "16f", 0.1618, 0.1618, 0.1618]], "relaxed_in": "r²SCAN", "starting_structure": "a calculated one from the Materials Project"}, "ground_state": {"method": "r²SCAN", "program": "dft", "energy_above_hull_meV_per_atom": 0, "magnetic_order": "none"}, "notes_on_the_results": {"notes": ["Of the sites that DFT relaxed, the cheapest is In1.", "Relaxing moves the nearest atoms: 4 Pd by 0.10 Å outwards on average.", "A learned potential (PET-OMat) gave DFT its first guesses, and found no other low minimum by pushing the atoms around this vacancy. Also relaxed: In2 from its first guess, 0.05 eV higher (its largest move is In's 0.35 Å); In2 from a pushed guess, 0.47 eV higher (its largest move is Pd's 2.51 Å and its tightest new contact is In–Pd at 2.73 Å)."]}, "run_times": {"this_property": ["The learned potential PET-OMat, relaxations of a supercell with a vacancy (59 atoms, 2 defect positions): 45 s on 16 vCPUs (AMD EPYC).", "r²SCAN relaxation in a fixed cell, 5 runs (16 k-points): from 3.7 min (59 atoms, 4 steps) to 14 min (59 atoms, 5 steps) on 16 vCPUs, summing to 37 min.", "r²SCAN single point, 13 runs: from 74 s (59 atoms, 16 k-points) to 21 min (59 atoms, 147 k-points) on 16 vCPUs, summing to 87 min.", "r²SCAN single point (20 atoms, 48 k-points): 28 s on 4 vCPUs (Intel Xeon).", "Together these used 33 vCPU-hours.", "Its runs, timed or not, include those on the perfect crystal, but not any shared ones behind its element's energy."]}}